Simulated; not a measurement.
{"material": "MoAl₅ on AlN(10-10)", "family": "contacts to nitride semiconductors", "design": {"semiconductor": "AlN", "face": "(10-10)", "contact": "MoAl5"}, "name": "MoAl₅ on AlN(10-10)", "semiconductor": "AlN", "semiconductor_face": "(10-10)", "contact": "MoAl5", "contact_structure": "relaxed from COD 1522874", "contact_space_group": "P6_322", "spin": "none, so any magnetic order is left out", "terminating_element": null, "segregated_element": null, "method": "Periodic cells of alternating semiconductor and contact, each with two interfaces and its own orientation of the contact, which takes the strain. The learned potential PET-MAD chose each cell's endings and arrangement. Our DFT code then relaxed all but the semiconductor's middle in r²SCAN (PAW, 480 eV). A barrier joins r²SCAN's Fermi level to the bulk's HSE06 band edges through the electrostatic potential in that middle, with spin–orbit coupling in the valence edge. It and the interface energy are means of the cell's two interfaces. The interface energy is against the bulk semiconductor and the strained contact, whose strain energy is the learned potential's, at the chemical potentials given, which are in the middle of any range that is left free, and against the pure element for any added atoms. That with no reservoir has each cell at the potentials that favour it least, of those that the two crystals allow. A relaxation has settled once its forces are under 0.12 eV/Å and the next step promises under 0.03 eV, or once they are under 0.35 eV/Å and two steps have gained under 0.03 eV.", "check_against_measurements": {"summary": "This method failed its comparison with measurements on such contacts. Against published electron barriers of 13 contacts on GaN and AlN, it was 1.16 eV off (root mean square), though studies of n-type and p-type layers differ by more than that among themselves. Within one study, the difference between two contacts was 1.00 eV off, which is worse than the 0.42 eV of predicting none. AlGaN₂, BN, most compounds and interface energies are unchecked. That comparison came before the search was made to favour stoichiometric faces, and a rerun of most of its cases was still worse than predicting none. The calculated gaps of GaN and AlN are 3.15 and 5.61 eV, against a measured 3.43 (Liu et al., MRS Proceedings) and 6.02 (Physical Review B 82, 075208, 2010). So these values are this method's, and aren't known to be a real contact's.", "properties": {}}, "notes": ["with one cell, the barrier is that of the arrangement found, and another search could give a different one", "every interface is clean and at 0 K; the search lets the outer 3 to 4 Å of each crystal mix, which for a reactive metal can take up most or all of the contact, as that may be only 11 Å thick", "the search is short and can miss the lowest arrangement, and the barriers have no image lowering or band bending", "the k-mesh is shifted to leave out the zone's centre, so states at a band's very edge aren't sampled; a negative barrier means that the Fermi level lies in the band, and its size is rough", "VASP supplied the band edges' small steps from the k-mesh to the true extrema, and the spin–orbit shift", "in choosing the cells, any more or less N than a stoichiometric face has was priced at whichever end of the semiconductor's range of chemical potentials favours it least"], "electron_barrier_eV": 2.2, "hole_barrier_eV": 3.41, "hse06_band_gap_eV": 5.61, "interface_energy_J_per_m2": 1.76, "interface_energy_with_no_reservoir_J_per_m2": 1.95, "values_are": "means over the cells", "cells_without_a_result": 0, "barrier_standard_error_eV": 0.27, "barrier_standard_error_is": "from the 0.27 eV by which such a contact's cells usually scatter", "chemical_potentials_against_the_elements_eV": {"Al": -0.16, "N": -3.1, "Mo": -0.8}, "cells": [{"contact_face": "(10-10)", "contact_strains_percent": [5.5, 2.1], "area_angstrom2": 46.3, "formula": "Al81Mo4N54", "electron_barrier_eV": 2.2, "hole_barrier_eV": 3.41, "interface_energy_J_per_m2": 1.76, "k_mesh": [6, 4, 1], "largest_force_eV_per_angstrom": 0.106, "relaxation_settled": true, "thickest_mixed_layer_angstrom": 0.0, "contact_atoms": 31, "contact_atoms_over_3.6_angstrom_from_the_semiconductors": 20, "structure_from_the_learned_potential": {"lattice_angstrom": [[0.0, 4.974, 0.0], [-9.318, 0.0, 0.0], [3.165, 2.002, 35.788]], "species": ["Al", "Al", "Al", "Mo", "Al", "Al", "Al", "Al", "Al", "Al", "N", "Al", "Al", "Al", "N", "N", "N", "Al", "N", "Al", "N", "Al", "N", "Al", "N", "Al", "Al", "N", "N", "N", "N", "Al", "Al", "Al", "Al", "N", "Al", "N", "Al", "N", "Al", "N", "Al", "N", "Al", "N", "Al", "N", "Al", "N", "Al", "N", "Al", "N", "Al", "N", "Al", "N", "Al", "N", "Al", "N", "Al", "N", "Al", "N", "Al", "N", "Al", "N", "Al", "N", "Al", "N", "Al", "N", "Al", "N", "Al", "N", "Al", "N", "Al", "N", "Al", "N", "Al", "N", "Al", "N", "Al", "N", "Al", "N", "Al", "Al", "Al", "N", "N", "N", "N", "Al", "Al", "Al", "N", "N", "Al", "N", "N", "Al", "N", "Al", "N", "N", "Al", "Al", "Al", "N", "Al", "Al", "Al", "Al", "Al", "Al", "Al", "Mo", "Al", "Mo", "Al", "Al", "Al", "Al", "Al", "Al", "Al", "Al", "Al", "Al", "Mo"], "cartesian_positions_angstrom": [[-6.916, 3.022, -15.363], [-9.058, 4.581, -15.415], [-4.574, 1.747, -15.217], [-2.043, 3.149, -15.145], [-4.017, 4.619, -13.818], [-6.788, 0.489, -13.924], [-1.517, 0.515, -13.734], [-0.056, 2.707, -13.234], [-5.995, 2.912, -12.951], [-3.191, 2.349, -12.919], [-0.002, 3.091, -11.336], [-0.023, 5.001, -11.275], [-3.088, 4.943, -11.162], [-6.222, 5.006, -11.188], [-3.097, 3.04, -11.158], [-6.201, 3.116, -11.117], [-7.798, 0.619, -10.357], [-7.79, 2.508, -10.348], [-4.66, 0.601, -10.316], [-1.519, 2.48, -10.318], [-1.535, 0.591, -10.295], [-4.655, 2.486, -10.252], [-7.781, 3.086, -8.56], [-7.779, 4.983, -8.522], [-1.539, 3.078, -8.541], [-1.543, 4.972, -8.49], [-4.661, 4.975, -8.486], [-4.655, 3.085, -8.5], [-6.225, 0.6, -7.641], [-3.103, 0.596, -7.628], [-9.314, 0.6, -7.624], [-6.226, 2.5, -7.622], [-9.314, 2.496, -7.616], [-3.095, 2.493, -7.611], [-6.215, 0.014, -5.822], [-6.216, 3.088, -5.842], [-3.105, 0.012, -5.816], [-3.102, 3.088, -5.835], [0.002, 0.013, -5.817], [0.001, 3.089, -5.838], [-7.765, 2.501, -4.931], [-7.765, 0.602, -4.931], [-4.659, 2.501, -4.931], [-4.659, 0.602, -4.931], [-1.553, 2.501, -4.931], [-1.553, 0.602, -4.931], [-4.659, 0.014, -3.138], [-4.659, 3.089, -3.138], [-1.553, 0.014, -3.138], [-1.553, 3.089, -3.138], [-7.765, 0.014, -3.138], [-7.765, 3.089, -3.138], [-6.212, 2.501, -2.242], [-6.212, 0.602, -2.242], [-3.106, 2.501, -2.242], [-3.106, 0.602, -2.242], [0.0, 2.501, -2.242], [0.0, 0.602, -2.242], [-3.106, 0.014, -0.448], [-3.106, 3.089, -0.448], [0.0, 0.014, -0.448], [0.0, 3.089, -0.448], [-6.212, 0.014, -0.448], [-6.212, 3.089, -0.448], [-4.659, 2.501, 0.448], [-4.659, 0.602, 0.448], [-1.553, 2.501, 0.448], [-1.553, 0.602, 0.448], [-7.765, 2.501, 0.448], [-7.765, 0.602, 0.448], [-1.553, 0.014, 2.242], [-1.553, 3.089, 2.242], [-7.765, 0.014, 2.242], [-7.765, 3.089, 2.242], [-4.659, 0.014, 2.242], [-4.659, 3.089, 2.242], [-3.106, 2.501, 3.138], [-3.106, 0.602, 3.138], [0.0, 2.501, 3.138], [0.0, 0.602, 3.138], [-6.212, 2.501, 3.138], [-6.212, 0.602, 3.138], [0.0, 0.014, 4.931], [0.0, 3.089, 4.931], [-6.212, 0.014, 4.931], [-6.212, 3.089, 4.931], [-3.106, 0.014, 4.931], [-3.106, 3.089, 4.931], [-1.552, 2.5, 5.816], [-1.554, 0.603, 5.84], [-7.766, 2.502, 5.821], [-7.769, 0.603, 5.84], [-4.657, 2.501, 5.817], [-4.655, 0.603, 5.836], [-4.646, 4.984, 7.611], [-7.775, 4.985, 7.619], [-1.554, 4.984, 7.618], [-1.551, 3.088, 7.623], [-4.652, 3.086, 7.628], [-7.77, 3.086, 7.638], [-6.206, 0.594, 8.499], [-6.206, 2.486, 8.492], [-3.097, 2.494, 8.496], [-0.009, 2.494, 8.505], [-0.016, 0.598, 8.552], [-3.096, 0.598, 8.551], [-6.2, 4.965, 10.253], [-6.198, 3.075, 10.317], [-3.083, 3.096, 10.307], [-0.025, 4.986, 10.338], [-0.026, 3.096, 10.334], [-3.087, 4.982, 10.337], [-7.753, 0.598, 11.116], [-4.664, 0.58, 11.178], [-7.769, 2.488, 11.18], [-4.637, 2.486, 11.206], [-1.563, 2.494, 11.21], [-1.558, 0.598, 11.328], [-7.552, 5.01, 12.878], [-4.796, 0.026, 12.965], [-1.612, 0.721, 13.275], [-3.658, 2.698, 13.752], [-8.518, 2.59, 13.793], [-6.067, 1.549, 14.841], [-1.359, 3.551, 15.075], [-3.508, 0.199, 15.139], [-8.427, 0.188, 15.284], [-8.349, 2.686, 16.457], [-5.975, 4.188, 16.227], [-1.363, 1.103, 16.479], [-3.662, 2.663, 16.417], [-8.352, 0.188, 17.918], [-6.029, 1.76, 17.655], [-1.345, 3.529, 17.84], [-3.728, 0.147, 17.786], [-8.342, 2.673, 19.316], [-6.031, 4.147, 19.152], [-1.347, 1.139, 19.303], [-3.716, 2.604, 19.172]]}, "structure_relaxed_in_r2scan": {"lattice_angstrom": [[0.0, 4.974, 0.0], [-9.318, 0.0, 0.0], [3.144, 2.101, 35.837]], "species": ["Al", "Al", "Al", "Mo", "Al", "Al", "Al", "Al", "Al", "Al", "N", "Al", "Al", "Al", "N", "N", "N", "Al", "N", "Al", "N", "Al", "N", "Al", "N", "Al", "Al", "N", "N", "N", "N", "Al", "Al", "Al", "Al", "N", "Al", "N", "Al", "N", "Al", "N", "Al", "N", "Al", "N", "Al", "N", "Al", "N", "Al", "N", "Al", "N", "Al", "N", "Al", "N", "Al", "N", "Al", "N", "Al", "N", "Al", "N", "Al", "N", "Al", "N", "Al", "N", "Al", "N", "Al", "N", "Al", "N", "Al", "N", "Al", "N", "Al", "N", "Al", "N", "Al", "N", "Al", "N", "Al", "N", "Al", "N", "Al", "Al", "Al", "N", "N", "N", "N", "Al", "Al", "Al", "N", "N", "Al", "N", "N", "Al", "N", "Al", "N", "N", "Al", "Al", "Al", "N", "Al", "Al", "Al", "Al", "Al", "Al", "Al", "Mo", "Al", "Mo", "Al", "Al", "Al", "Al", "Al", "Al", "Al", "Al", "Al", "Al", "Mo"], "cartesian_positions_angstrom": [[-6.724, 3.027, -15.442], [-8.932, 4.536, -15.434], [-4.402, 1.722, -15.27], [-1.932, 3.097, -15.113], [-4.009, 4.493, -13.922], [-6.663, 0.471, -13.978], [-1.447, 0.464, -13.74], [-0.102, 2.708, -13.174], [-5.979, 2.865, -12.944], [-3.172, 2.281, -12.88], [-0.004, 3.12, -11.301], [-0.053, 5.037, -11.292], [-3.09, 4.967, -11.214], [-6.23, 5.025, -11.228], [-3.086, 3.067, -11.14], [-6.202, 3.14, -11.109], [-7.805, 0.629, -10.363], [-7.787, 2.523, -10.353], [-4.668, 0.61, -10.325], [-1.525, 2.496, -10.306], [-1.553, 0.604, -10.273], [-4.651, 2.502, -10.27], [-7.782, 3.094, -8.546], [-7.782, 4.994, -8.547], [-1.54, 3.088, -8.515], [-1.55, 4.983, -8.498], [-4.665, 4.986, -8.517], [-4.656, 3.092, -8.493], [-6.227, 0.604, -7.64], [-3.112, 0.601, -7.62], [-9.314, 0.605, -7.618], [-6.226, 2.506, -7.63], [-9.314, 2.501, -7.617], [-3.099, 2.499, -7.615], [-6.216, 0.017, -5.835], [-6.216, 3.09, -5.835], [-3.107, 0.014, -5.824], [-3.103, 3.089, -5.826], [0.002, 0.014, -5.825], [0.001, 3.09, -5.828], [-7.765, 2.501, -4.931], [-7.765, 0.602, -4.931], [-4.659, 2.501, -4.931], [-4.659, 0.602, -4.931], [-1.553, 2.501, -4.931], [-1.553, 0.602, -4.931], [-4.659, 0.014, -3.138], [-4.659, 3.089, -3.138], [-1.553, 0.014, -3.138], [-1.553, 3.089, -3.138], [-7.765, 0.014, -3.138], [-7.765, 3.089, -3.138], [-6.212, 2.501, -2.242], [-6.212, 0.602, -2.242], [-3.106, 2.501, -2.242], [-3.106, 0.602, -2.242], [0.0, 2.501, -2.242], [0.0, 0.602, -2.242], [-3.106, 0.014, -0.448], [-3.106, 3.089, -0.448], [0.0, 0.014, -0.448], [0.0, 3.089, -0.448], [-6.212, 0.014, -0.448], [-6.212, 3.089, -0.448], [-4.659, 2.501, 0.448], [-4.659, 0.602, 0.448], [-1.553, 2.501, 0.448], [-1.553, 0.602, 0.448], [-7.765, 2.501, 0.448], [-7.765, 0.602, 0.448], [-1.553, 0.014, 2.242], [-1.553, 3.089, 2.242], [-7.765, 0.014, 2.242], [-7.765, 3.089, 2.242], [-4.659, 0.014, 2.242], [-4.659, 3.089, 2.242], [-3.106, 2.501, 3.138], [-3.106, 0.602, 3.138], [0.0, 2.501, 3.138], [0.0, 0.602, 3.138], [-6.212, 2.501, 3.138], [-6.212, 0.602, 3.138], [0.0, 0.014, 4.931], [0.0, 3.089, 4.931], [-6.212, 0.014, 4.931], [-6.212, 3.089, 4.931], [-3.106, 0.014, 4.931], [-3.106, 3.089, 4.931], [-1.553, 2.499, 5.823], [-1.555, 0.601, 5.828], [-7.767, 2.5, 5.834], [-7.768, 0.6, 5.834], [-4.66, 2.499, 5.826], [-4.656, 0.601, 5.827], [-4.657, 4.982, 7.617], [-7.782, 4.984, 7.628], [-1.565, 4.983, 7.62], [-1.559, 3.086, 7.614], [-4.669, 3.084, 7.621], [-7.777, 3.082, 7.638], [-6.212, 0.594, 8.495], [-6.217, 2.488, 8.526], [-3.111, 2.495, 8.502], [-0.02, 2.495, 8.526], [-0.027, 0.597, 8.53], [-3.108, 0.599, 8.532], [-6.209, 4.968, 10.271], [-6.217, 3.075, 10.338], [-3.11, 3.099, 10.277], [-0.048, 4.985, 10.331], [-0.043, 3.094, 10.335], [-3.11, 4.983, 10.336], [-7.774, 0.609, 11.081], [-4.679, 0.594, 11.18], [-7.793, 2.494, 11.216], [-4.637, 2.498, 11.253], [-1.6, 2.514, 11.223], [-1.575, 0.607, 11.287], [-7.613, 5.098, 12.872], [-4.813, -0.025, 12.972], [-1.651, 0.764, 13.228], [-3.573, 2.734, 13.745], [-8.411, 2.638, 13.837], [-5.975, 1.614, 14.86], [-1.266, 3.633, 15.042], [-3.453, 0.253, 15.131], [-8.296, 0.212, 15.352], [-8.241, 2.718, 16.498], [-5.866, 4.239, 16.25], [-1.266, 1.172, 16.434], [-3.558, 2.723, 16.428], [-8.223, 0.22, 17.983], [-5.901, 1.802, 17.684], [-1.246, 3.604, 17.824], [-3.619, 0.212, 17.767], [-8.23, 2.71, 19.35], [-5.919, 4.197, 19.179], [-1.224, 1.195, 19.221], [-3.595, 2.688, 19.175]]}}], "notes_on_the_results": {"notes": ["the search could add or remove atoms at the chemical potentials given, as if from a reservoir, and the interface energy includes what that gained; had the two crystals been their only source, with pure elements left over, the same cells would give 1.95 J/m², or less if those elements reacted in turn"]}, "run_times": ["structure search with the learned potential PET-MAD (139 atoms): 888 s on 16 vCPUs (AMD EPYC).", "r²SCAN relaxation in our DFT code (139 atoms): 347 s on 16 vCPUs (Intel Xeon).", "r²SCAN single point in our DFT code (139 atoms): 531 s on 16 vCPUs (Intel Xeon)."]}